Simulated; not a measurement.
{"formula": "HgPu2F7", "space_group": "P-1", "property": "plasma frequency and Fermi velocity", "method": {"name": "r²SCAN+U (U = 1 eV on Pu)", "program": "The DFT code and BoltzTraP2 26.3.1", "known_error": "In our tests on 28 metals, its plasma frequencies missed the measured ones by 13% in the median and were mostly too high, most of all in the magnets Fe and FeSn, at 1.7 and 2.6 times the measured."}, "notes": ["BoltzTraP2 interpolated the bands from 1502 irreducible k-points. The sums over the Fermi surface are at 300 K, without spin–orbit coupling. The plasma frequency is Drude's, unscreened. All electrons are taken to have one mean free path λ, which isn't calculated. Correlations that make electrons heavier are left out.", "In reality an actinide's 5f bands are much changed by spin–orbit coupling and by correlation, which are left out, so these figures are only a rough guide wherever those bands reach the Fermi level.", "These figures depend on the U, and this method can leave a real Mott insulator metallic.", "These are the figures of the magnetic order that is given, and can change much with that order.", "The remaining notes are on the crystal's structure and ground state.", "An order of f orbitals can distort a crystal far more here than it really does.", "r²SCAN+U can choose the wrong magnetic order, or give one to a crystal that really has none."], "caution": "Some of these results are doubtful; see the notes after them.", "structure": {"cell": {"a": 4.489, "b": 6.96, "c": 7.04, "alpha": 118.29, "beta": 92.09, "gamma": 91.15}, "sites": [["Hg", "1a", 0, 0, 0], ["Pu", "2i", 0.4824, 0.6273, 0.307], ["F", "1f", 0.5, 0, 0.5], ["F", "2i", 0.0156, 0.3465, 0.7225], ["F", "2i", 0.3186, 0.632, 0.6096], ["F", "2i", 0.4904, 0.3146, 0.9852]], "relaxed_in": "r²SCAN+U (U = 1 eV on Pu)", "starting_structure": "a calculated one from the Alexandria database"}, "values": {"plasma_frequency_eV": 0.4, "rms_fermi_velocity_1e5_m_per_s": 0.39, "resistivity_times_mean_free_path_1e-16_ohm_m2": 127, "lowest_plasma_frequency_eV": 0.14, "highest_plasma_frequency_eV": 0.59, "resistivity_times_mean_free_path_along_best_axis_1e-16_ohm_m2": 59.7, "resistivity_times_mean_free_path_along_worst_axis_1e-16_ohm_m2": 839, "spin_polarisation_of_current_percent": 100}, "ground_state": {"method": "r²SCAN+U", "program": "dft", "energy_above_hull_meV_per_atom": 145, "magnetic_order": "ferromagnetic", "kind_of_order_is_decided_in_this_method": false}, "notes_on_the_results": {"notes": ["The plasma frequency is 0.59 eV along c, 0.33 at 4° from the normal to the ac plane and 0.14 at 4° from a, with a root mean square of 0.40.", "The resistivity times λ is 59.7 × 10⁻¹⁶ Ω m² along c, 174 at 2° from the normal to the ac plane and 839 at 2° from a, with a harmonic mean of 127.", "The mean plasma frequency is 0.40 eV for the majority spin and 0.00 eV for the minority spin, which add in squares. In these sums the two spins have 0.78 and 0.00 states per eV and atom. With one relaxation time, the current's spin polarisation is 100%, in favour of the majority spin.", "A plasma frequency under 0.2 eV may be mostly the k-mesh's noise.", "The remaining notes are on the crystal's structure and ground state.", "The crystal's relaxation moved far from the starting structure.", "The crystal's relaxation began in space group Cmmm with 10 atoms in the primitive cell, and didn't keep that symmetry.", "The ground state's moments on plutonium are the spins alone, without the orbital moments that spin–orbit coupling brings. The real moments on plutonium, and their order, may be quite different, or they may vanish.", "The magnetic order is undecided, since the lowest states are too close to rank with confidence.", "The crystal comes out as a metal with its U, which suits insulators: a U favours moments, and an order of charges or orbitals that would open a gap can be missed."]}, "run_times": {"this_property": ["r²SCAN+U single point with band energies, 7 runs (10 atoms, 576 k-points, spin-polarised): from 85 s (bands at 578 k-points) to 3.5 min (bands at 232 k-points) on 16 vCPUs, summing to 17 min.", "BoltzTraP2, band interpolation and Boltzmann transport, 3 runs (10 atoms, 4 bands): from 2 s (232 irreducible k-points) to 8 s (1,502 irreducible k-points) on 4 vCPUs, summing to 13 s.", "Together these used 4.6 vCPU-hours."]}}